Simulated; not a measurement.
{"formula": "Ba3CeHf2O9", "space_group": "P-3m1", "property": "effective masses", "method": {"name": "r²SCAN without spin–orbit coupling or phonons, as the bare bands' conductivity masses, averaged over each edge's carriers at 300 K", "program": "The DFT code and BoltzTraP2 26.3.1"}, "notes": ["A carrier's mass is the harmonic mean over directions.", "The distance to the next band is the least at one k-point, among the states within 0.1 eV of the edge.", "A density-of-states mass gives the effective density of states at 300 K, and can lie under the conductivity mass where a band isn't parabolic.", "Values are capped at 50 mₑ. A heavier mass is only rough, and the interpolation's noise can make it far too light.", "The remaining notes are on the crystal's structure and ground state.", "The gap in r²SCAN is typically 20 to 30% too narrow, by our tests."], "caution": "Some of these results are doubtful; see the notes after them.", "values": {"electron_mass_mₑ": "over 50", "electron_masses_by_direction_mₑ": {"in the ab plane": "over 50", "along c": "over 50"}, "electron_density_of_states_mass_mₑ": 39, "effective_density_of_conduction_states_at_300_K_per_cm3": 6.2e+21, "conduction_bottom_at": "L", "distance_to_the_next_conduction_band_eV": 0.27, "hole_mass_mₑ": 2.1, "hole_masses_by_direction_mₑ": {"in the ab plane": 2.2, "along c": 1.9}, "hole_density_of_states_mass_mₑ": 4.4, "effective_density_of_valence_states_at_300_K_per_cm3": 2.3e+20, "valence_top_at": "K", "distance_to_the_next_valence_band_eV": 0.0}, "structure": {"cell": {"a": 6.025, "c": 7.403}, "sites": [["Ba", "1a", 0, 0, 0], ["Ba", "2d", "1/3", "2/3", 0.3306], ["Ce", "1b", 0, 0, 0.5], ["Hf", "2d", "1/3", "2/3", 0.8414], ["O", "3e", 0.5, 0, 0], ["O", "6i", 0.1726, 0.8274, 0.6765]], "relaxed_in": "r²SCAN", "starting_structure": "a calculated one from the Alexandria database"}, "ground_state": {"method": "r²SCAN", "program": "dft", "energy_above_hull_meV_per_atom": 20, "magnetic_order": "none"}, "notes_on_the_results": {"notes": ["Electrons, whose edge lies at L: 4600 mₑ in the ab plane and 150 along c, with a harmonic mean of 410. Their density-of-states mass, with all bands and valleys, is 39.3 mₑ. At the edge's own wavevector, the next band lies 0.30 eV higher. Among the states within 0.1 eV of the edge, that vertical distance falls to about 0.27 eV.", "HSE06 puts the conduction bottom at A, so the electrons' masses may differ from these.", "HSE06 puts the valence top at A, so the holes' masses may differ from these.", "With spin–orbit coupling the conduction bottom is at A, so the electrons' masses may differ from these.", "The conduction band may be cerium's 4f, which r²SCAN misplaces."], "on_the_method": {"known_error": "We have no test on bands as narrow as its electrons', whose masses depend strongly on the functional, and whose real carriers often hop as small polarons."}}, "run_times": {"this_property": ["r²SCAN single point with band energies (15 atoms, 36 k-points, bands at 38 k-points): 9 s on 4 vCPUs (AMD EPYC).", "r²SCAN single point with band energies, 4 runs (15 atoms, 36 k-points): from 15 s (bands at 320 k-points) to 25 s (bands at 225 k-points) on 16 vCPUs, summing to 85 s.", "BoltzTraP2, band interpolation and Boltzmann transport (15 atoms, 9 bands, 491 irreducible k-points): 8 s on 4 vCPUs (AMD EPYC).", "Together these used 24 vCPU-minutes."]}}